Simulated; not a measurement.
{"formula": "K2PbZrS4", "space_group": "P2/m", "property": "effective masses", "method": {"name": "r²SCAN+rVV10 without spin–orbit coupling or phonons, as the bare bands' conductivity masses, averaged over each edge's carriers at 300 K", "program": "The DFT code and BoltzTraP2 26.3.1", "known_error": "In our tests against HSE06 with spin–orbit coupling, r²SCAN's mean masses were 8% off for the electrons of 12 semiconductors and 13% off for the holes of nine, which were mostly too light."}, "notes": ["A carrier's mass is the harmonic mean over directions.", "The distance to the next band is the least at one k-point, among the states within 0.1 eV of the edge.", "Spin–orbit coupling on its heavy atoms can change the masses markedly.", "Coordinates of k are in the reciprocal axes of the conventional cell."], "caution": "The crystal's structure or ground state is in some doubt; see the notes after the results.", "values": {"electron_mass_mₑ": 0.77, "electron_masses_by_direction_mₑ": {"along b": 0.33, "at 2° from [101]": 1.3, "at 4° from [10−1]": 12}, "electron_density_of_states_mass_mₑ": 1.4, "effective_density_of_conduction_states_at_300_K_per_cm3": 4.2e+19, "conduction_bottom_at": "Γ", "distance_to_the_next_conduction_band_eV": 1.22, "hole_mass_mₑ": 0.44, "hole_masses_by_direction_mₑ": {"at 4° from a": 0.24, "along b": 0.45, "at 4° from the normal to the ab plane": 2.2}, "hole_density_of_states_mass_mₑ": 0.58, "effective_density_of_valence_states_at_300_K_per_cm3": 1.1e+19, "valence_top_at": "zone-boundary point k = (0.5, 0, 0)", "distance_to_the_next_valence_band_eV": 0.94}, "structure": {"cell": {"a": 7.171, "b": 3.955, "c": 7.509, "beta": 106.9}, "sites": [["K", "1a", 0, 0, 0], ["K", "1e", 0.5, 0.5, 0], ["Pb", "1f", 0, 0.5, 0.5], ["Zr", "1g", 0.5, 0, 0.5], ["S", "2m", 0.2724, 0, 0.7068], ["S", "2n", 0.2933, 0.5, 0.302]], "relaxed_in": "r²SCAN+rVV10", "starting_structure": "a calculated one from the Alexandria database"}, "ground_state": {"method": "r²SCAN+rVV10", "program": "dft", "energy_above_hull_meV_per_atom": 7, "magnetic_order": "none"}, "notes_on_the_results": {"notes": ["The remaining notes are on the crystal's structure and ground state.", "Spin–orbit coupling narrows the gap in r²SCAN+rVV10 little, if at all. In our tests on such compounds of Pb, Bi or Po, that gap was typically 20 to 30% narrower than HSE06's, which may itself be too wide."]}, "run_times": {"this_property": ["r²SCAN+rVV10 single point with band energies, 5 runs (8 atoms, 120 k-points): from 5 s (bands at 259 k-points) to 8 s (bands at 320 k-points) on 16 vCPUs, summing to 30 s.", "BoltzTraP2, band interpolation and Boltzmann transport (8 atoms, 2 bands, 545 irreducible k-points): 5 s on 4 vCPUs (Intel Xeon).", "Together these used 8.3 vCPU-minutes."]}}